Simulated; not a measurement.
{"series": "O at the asymmetric 52.2° boundary (3 -4 0)/(2 -11 10) (Σ75) of Mo (bcc)", "what_changes": "the coverage", "about": "These values are gathered from the members' own records, and the series may have further members that aren't given here. A pair of members is compared in the methods that have both. The methods disagree on it if two put it in opposite orders, each by more than any stated margin, and it's otherwise too close to tell if one is within that margin. Signs are counted likewise. A percentage is null where the mean size is within the margin. Agreement between methods doesn't show that they're right.", "quantities": [{"quantity": "the added specific resistance at 300 K, in fΩ m²", "methods_and_checks": ["Plane-wave DFT, of one flat boundary in a small repeat, which r²SCAN relaxed from learned potentials' proposals. Clean, it has about 0.94 fΩ m² in r²SCAN. A resistance is from the Landauer transmission, and leaves out the perfect crystals' ballistic one. We found no usable measurement of what a known amount of an impurity adds to a boundary's resistance. On elemental metals' clean boundaries this method missed its lab check, as in earlier studies, since real polycrystals resisted up to several times as much. These energies haven't been compared with measurements."], "members": [{"member": "1.34 per nm²", "r²SCAN": 0.056, "PBEsol": 0.05, "LAK": 0.059}, {"member": "2.69 per nm²", "note": "The host has changed its form, which the added resistance includes. With the guests taken out again, r²SCAN relaxes it to 0.39 eV a repeat above the clean form, where it has 0.938 fΩ m² against the clean form's 0.945.", "r²SCAN": 0.106, "PBEsol": 0.09, "LAK": 0.123}, {"member": "5.37 per nm²", "note": "Fewer than two of the independent searches ended on a form that r²SCAN puts within 0.03 J/m² of this one, so a lower one may well exist.", "r²SCAN": 0.262, "PBEsol": 0.231, "LAK": 0.294}], "agreement": {"margin": 0.01, "all methods": {"on_each_member's_sign": {"agree": 3, "disagree": 0}, "on_each_pair's_order": {"agree": 3, "disagree": 0}}, "PBEsol against r²SCAN": {"on_each_member's_sign": {"agree": 3, "disagree": 0}, "on_each_pair's_order": {"agree": 3, "disagree": 0}, "mean_difference": -0.0177, "mean_absolute_difference_as_percent_of_the_mean_size": 12.5, "mean_absolute_difference_in_changes_between_members_as_percent_of_their_mean_size": 12.1}, "LAK against r²SCAN": {"on_each_member's_sign": {"agree": 3, "disagree": 0}, "on_each_pair's_order": {"agree": 3, "disagree": 0}, "mean_difference": 0.0173, "mean_absolute_difference_as_percent_of_the_mean_size": 12.3, "mean_absolute_difference_in_changes_between_members_as_percent_of_their_mean_size": 14.1}}}, {"quantity": "the segregation energy from the bulk, in eV for each guest, which favours the boundary if negative", "methods_and_checks": ["Plane-wave DFT, of one flat boundary in a small repeat, which r²SCAN relaxed from learned potentials' proposals. Clean, it has about 0.94 fΩ m² in r²SCAN. A resistance is from the Landauer transmission, and leaves out the perfect crystals' ballistic one. We found no usable measurement of what a known amount of an impurity adds to a boundary's resistance. On elemental metals' clean boundaries this method missed its lab check, as in earlier studies, since real polycrystals resisted up to several times as much. These energies haven't been compared with measurements."], "members": [{"member": "1.34 per nm²", "r²SCAN": -2.73, "PBEsol": -2.68, "RPBE": -2.56}, {"member": "2.69 per nm²", "note": "The host has changed its form, which the added resistance includes. With the guests taken out again, r²SCAN relaxes it to 0.39 eV a repeat above the clean form, where it has 0.938 fΩ m² against the clean form's 0.945.", "r²SCAN": -2.73, "PBEsol": -2.68, "RPBE": -2.58}, {"member": "5.37 per nm²", "note": "Fewer than two of the independent searches ended on a form that r²SCAN puts within 0.03 J/m² of this one, so a lower one may well exist.", "r²SCAN": -2.76, "PBEsol": -2.71, "RPBE": -2.61}], "agreement": {"margin": 0.1, "all methods": {"on_each_member's_sign": {"agree": 3, "disagree": 0}, "on_each_pair's_order": {"agree": 0, "disagree": 0, "too_close_to_tell": 3}}, "PBEsol against r²SCAN": {"on_each_member's_sign": {"agree": 3, "disagree": 0}, "on_each_pair's_order": {"agree": 0, "disagree": 0, "too_close_to_tell": 3}, "mean_difference": 0.05, "mean_absolute_difference_as_percent_of_the_mean_size": 1.8, "mean_absolute_difference_in_changes_between_members_as_percent_of_their_mean_size": null}, "RPBE against r²SCAN": {"on_each_member's_sign": {"agree": 3, "disagree": 0}, "on_each_pair's_order": {"agree": 0, "disagree": 0, "too_close_to_tell": 3}, "mean_difference": 0.157, "mean_absolute_difference_as_percent_of_the_mean_size": 5.7, "mean_absolute_difference_in_changes_between_members_as_percent_of_their_mean_size": null}}}]}